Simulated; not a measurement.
{"material": "amorphous Hf₀.₅Si₀.₅O₁.₇₁N₀.₁₉ on GaN", "family": "amorphous insulators on GaN and silicon carbide", "design": {"channel": "GaN", "host": "Hf", "guest": "Si", "share": 0.5, "nitrogen": 0.1}, "what": "one periodic stack of amorphous Hf₀.₅Si₀.₅O₁.₇₁N₀.₁₉ and GaN(0001), with two interfaces", "formula": "Ga120Hf19H18N128O73Si19", "method": "Quenched from the melt with the learned potential PET-MAD, and partly relaxed in r²SCAN with the channel's inner planes held. The barriers use this stack's line-up, HSE06 edges for the channel, and dielectric-dependent PBE0 edges for the vibrating glass. The channel is two mirrored halves, whose backs are capped with hydrogen and face each other across a gap.", "check_against_measurements": {"summary": "Barriers for holes were compared with 18 photoemission values from three groups, mostly of simple oxides on GaN. A change of insulator within one group's values was 0.63 eV off, against 1.03 eV for predicting no change, but among the metal oxides alone it was hardly better than predicting no change. Barriers for electrons failed the same check (1.6 eV off, no better than no change), and oxynitrides, the interface's own dipole and the other properties are unchecked.", "properties": {"barrier for holes": {"bar": "missed, with an error in a change of 0.63 eV, where 0.5 was allowed and predicting no change gives 1.03", "least_change_taken_as_resolved": "0.65 eV"}}, "failed": {"barrier for electrons": "an error in a change of 1.63 eV, against a bar of 0.50 and 1.60 for predicting no change"}}, "known_limit": "Against 12 measured cases on GaN and SiC, ten of this method's conduction edges were within about 0.8 eV, as often high as low. MgO's was about 3 eV too low, and that of an oxide of Al and Ti 1.5 eV too high. So a change in the barrier for electrons between insulators was no better than predicting none.", "caveats": ["By our own rule, a cell is partly crystallised if its cations' strongest Bragg peak is over half a perfect crystal's. Glassy ones have 0.15 to 0.4 of it, and some lie between.", "The hybrid's gaps of these glasses can miss those of real films by about 2 eV either way. Silica's is 9.9 eV against a measured 8.9 (Afanas'ev and Stesmans, 2000), and MgO's barriers on GaN are 2.3 eV for holes and 0.1 for electrons, against a measured 1.2 and 2.8 (Supardan and colleagues, 2019)."], "against_photoemission": "This very pair wasn't compared. In the check's HfO₂ on GaN, the barrier for holes is 0.31 eV above the median of 2 series of measurements (whose values span 1.3 eV). In the check's SiO₂ on GaN, the barrier for holes is within 0.1 eV of the median of 2 series of measurements (whose values span 1.2 eV). Nitrogen moves the valence edge, and this design may miss by another amount.", "quench_ps": 13.8, "partly_crystallised": false, "strongest_bragg_peak_of_the_cations": 0.217, "barriers_ev": {"electrons": 3.001, "holes": 0.193}, "r2scan_gap_at_one_k_point_ev": 0.837, "largest_force_left_ev_angstrom": 0.086, "structure_from_learned_potential": {"lattice_angstrom": [[9.567, 5.524, 0.0], [-9.567, 5.524, 0.0], [0.0, 0.0, 45.507]], "sites_fractional": [["Ga", 0.997, 0.4972, 0.6147], ["Ga", 0.1763, 0.838, 0.6157], ["Ga", 0.0031, 0.0048, 0.6152], ["Ga", 0.1747, 0.3376, 0.6139], ["Ga", 0.3367, 0.6678, 0.6147], ["Ga", 0.3326, 0.1653, 0.615], ["Ga", 0.5041, 0.5102, 0.619], ["Ga", 0.6667, 0.8359, 0.6209], ["Ga", 0.5034, 0.0015, 0.6143], ["Ga", 0.6682, 0.3376, 0.6088], ["Ga", 0.8407, 0.6766, 0.6168], ["Ga", 0.8345, 0.169, 0.6176], ["N", 0.1658, 0.6651, 0.6023], ["N", 0.3372, 0.0019, 0.6009], ["N", 0.168, 0.1691, 0.6006], ["N", 0.3402, 0.5051, 0.6014], ["N", 0.5043, 0.8327, 0.6015], ["N", 0.5007, 0.3398, 0.6039], ["N", 0.6722, 0.6726, 0.6039], ["N", 0.8315, 0.0014, 0.6036], ["N", 0.6707, 0.1716, 0.6017], ["N", 0.8339, 0.5063, 0.6014], ["N", 0.0095, 0.8399, 0.6023], ["N", 0.002, 0.3325, 0.6028], ["Ga", 0.1671, 0.6669, 0.5592], ["Ga", 0.3334, 0.9997, 0.5587], ["Ga", 0.1661, 0.1664, 0.5586], ["Ga", 0.3349, 0.5012, 0.5589], ["Ga", 0.5015, 0.8326, 0.5593], ["Ga", 0.4981, 0.3347, 0.5591], ["Ga", 0.6672, 0.6682, 0.5606], ["Ga", 0.8319, 0.9991, 0.5603], ["Ga", 0.6673, 0.1656, 0.5584], ["Ga", 0.8348, 0.5028, 0.5582], ["Ga", 0.0017, 0.8345, 0.5594], ["Ga", 0.9999, 0.3323, 0.5594], ["N", 0.0, 0.5, 0.5454], ["N", 0.1667, 0.8333, 0.5454], ["N", 0.0, 0.0, 0.5454], ["N", 0.1667, 0.3333, 0.5454], ["N", 0.3333, 0.6667, 0.5454], ["N", 0.3333, 0.1667, 0.5454], ["N", 0.5, 0.5, 0.5454], ["N", 0.6667, 0.8333, 0.5454], ["N", 0.5, 0.0, 0.5454], ["N", 0.6667, 0.3333, 0.5454], ["N", 0.8333, 0.6667, 0.5454], ["N", 0.8333, 0.1667, 0.5454], ["Ga", 0.0, 0.5, 0.5024], ["Ga", 0.1667, 0.8333, 0.5024], ["Ga", 0.0, 0.0, 0.5024], ["Ga", 0.1667, 0.3333, 0.5024], ["Ga", 0.3333, 0.6667, 0.5024], ["Ga", 0.3333, 0.1667, 0.5024], ["Ga", 0.5, 0.5, 0.5024], ["Ga", 0.6667, 0.8333, 0.5024], ["Ga", 0.5, 0.0, 0.5024], ["Ga", 0.6667, 0.3333, 0.5024], ["Ga", 0.8333, 0.6667, 0.5024], ["Ga", 0.8333, 0.1667, 0.5024], ["N", 0.1667, 0.6667, 0.4883], ["N", 0.3333, 1.0, 0.4883], ["N", 0.1667, 0.1667, 0.4883], ["N", 0.3333, 0.5, 0.4883], ["N", 0.5, 0.8333, 0.4883], ["N", 0.5, 0.3333, 0.4883], ["N", 0.6667, 0.6667, 0.4883], ["N", 0.8333, 1.0, 0.4883], ["N", 0.6667, 0.1667, 0.4883], ["N", 0.8333, 0.5, 0.4883], ["N", 0.0, 0.8333, 0.4883], ["N", 1.0, 0.3333, 0.4883], ["Ga", 0.1667, 0.6667, 0.4453], ["Ga", 0.3333, 1.0, 0.4453], ["Ga", 0.1667, 0.1667, 0.4453], ["Ga", 0.3333, 0.5, 0.4453], ["Ga", 0.5, 0.8333, 0.4453], ["Ga", 0.5, 0.3333, 0.4453], ["Ga", 0.6667, 0.6667, 0.4453], ["Ga", 0.8333, 1.0, 0.4453], ["Ga", 0.6667, 0.1667, 0.4453], ["Ga", 0.8333, 0.5, 0.4453], ["Ga", 0.0, 0.8333, 0.4453], ["Ga", 1.0, 0.3333, 0.4453], ["N", 0.0, 0.5, 0.4313], ["N", 0.1667, 0.8333, 0.4313], ["N", 0.0, 0.0, 0.4313], ["N", 0.1667, 0.3333, 0.4313], ["N", 0.3333, 0.6667, 0.4313], ["N", 0.3333, 0.1667, 0.4313], ["N", 0.5, 0.5, 0.4313], ["N", 0.6667, 0.8333, 0.4313], ["N", 0.5, 0.0, 0.4313], ["N", 0.6667, 0.3333, 0.4313], ["N", 0.8333, 0.6667, 0.4313], ["N", 0.8333, 0.1667, 0.4313], ["Ga", 0.0, 0.5, 0.3883], ["Ga", 0.1667, 0.8333, 0.3883], ["Ga", 0.0, 0.0, 0.3883], ["Ga", 0.1667, 0.3333, 0.3883], ["Ga", 0.3333, 0.6667, 0.3883], ["Ga", 0.3333, 0.1667, 0.3883], ["Ga", 0.5, 0.5, 0.3883], ["Ga", 0.6667, 0.8333, 0.3883], ["Ga", 0.5, 0.0, 0.3883], ["Ga", 0.6667, 0.3333, 0.3883], ["Ga", 0.8333, 0.6667, 0.3883], ["Ga", 0.8333, 0.1667, 0.3883], ["N", 0.1667, 0.6667, 0.3742], ["N", 0.3333, 1.0, 0.3742], ["N", 0.1667, 0.1667, 0.3742], ["N", 0.3333, 0.5, 0.3742], ["N", 0.5, 0.8333, 0.3742], ["N", 0.5, 0.3333, 0.3742], ["N", 0.6667, 0.6667, 0.3742], ["N", 0.8333, 1.0, 0.3742], ["N", 0.6667, 0.1667, 0.3742], ["N", 0.8333, 0.5, 0.3742], ["N", 0.0, 0.8333, 0.3742], ["N", 1.0, 0.3333, 0.3742], ["H", 0.3333, 1.0, 0.3518], ["H", 0.1667, 0.1667, 0.3518], ["H", 0.3333, 0.5, 0.3518], ["H", 0.5, 0.8333, 0.3518], ["H", 0.6667, 0.6667, 0.3518], ["H", 0.6667, 0.1667, 0.3518], ["H", 0.8333, 0.5, 0.3518], ["H", 0.0, 0.8333, 0.3518], ["H", 1.0, 0.3333, 0.3518], ["Ga", 0.0036, 0.4957, 0.9982], ["Ga", 0.16, 0.8362, 0.9993], ["Ga", 0.0116, 0.9869, 0.9991], ["Ga", 0.1648, 0.3264, 0.0014], ["Ga", 0.333, 0.6584, 0.9974], ["Ga", 0.3383, 0.1665, 0.0035], ["Ga", 0.493, 0.4904, 0.0004], ["Ga", 0.6689, 0.8297, 0.0054], ["Ga", 0.5071, 0.0001, 0.998], ["Ga", 0.6664, 0.3284, 0.0007], ["Ga", 0.8341, 0.658, 0.9997], ["Ga", 0.8374, 0.1662, 0.9983], ["N", 0.1706, 0.6712, 0.0117], ["N", 0.3365, 0.9953, 0.0129], ["N", 0.1663, 0.1589, 0.0143], ["N", 0.3316, 0.4963, 0.0151], ["N", 0.4994, 0.8273, 0.0127], ["N", 0.502, 0.331, 0.0165], ["N", 0.6649, 0.6595, 0.0127], ["N", 0.8418, 0.9954, 0.0115], ["N", 0.6698, 0.1632, 0.0143], ["N", 0.8359, 0.4938, 0.0134], ["N", 0.9932, 0.8214, 0.017], ["N", 0.9983, 0.3285, 0.0149], ["Ga", 0.167, 0.6673, 0.0556], ["Ga", 0.3338, 0.9984, 0.0566], ["Ga", 0.1663, 0.166, 0.0573], ["Ga", 0.3331, 0.5, 0.0572], ["Ga", 0.4978, 0.8322, 0.0568], ["Ga", 0.5008, 0.3334, 0.0582], ["Ga", 0.6667, 0.6641, 0.0572], ["Ga", 0.8364, 0.0016, 0.0567], ["Ga", 0.6672, 0.1665, 0.0567], ["Ga", 0.8344, 0.499, 0.0565], ["Ga", 0.9993, 0.8319, 0.0582], ["Ga", 0.9993, 0.3332, 0.057], ["N", 0.0, 0.5, 0.0711], ["N", 0.1667, 0.8333, 0.0711], ["N", 0.0, 0.0, 0.0711], ["N", 0.1667, 0.3333, 0.0711], ["N", 0.3333, 0.6667, 0.0711], ["N", 0.3333, 0.1667, 0.0711], ["N", 0.5, 0.5, 0.0711], ["N", 0.6667, 0.8333, 0.0711], ["N", 0.5, 0.0, 0.0711], ["N", 0.6667, 0.3333, 0.0711], ["N", 0.8333, 0.6667, 0.0711], ["N", 0.8333, 0.1667, 0.0711], ["Ga", 0.0, 0.5, 0.1141], ["Ga", 0.1667, 0.8333, 0.1141], ["Ga", 0.0, 0.0, 0.1141], ["Ga", 0.1667, 0.3333, 0.1141], ["Ga", 0.3333, 0.6667, 0.1141], ["Ga", 0.3333, 0.1667, 0.1141], ["Ga", 0.5, 0.5, 0.1141], ["Ga", 0.6667, 0.8333, 0.1141], ["Ga", 0.5, 0.0, 0.1141], ["Ga", 0.6667, 0.3333, 0.1141], ["Ga", 0.8333, 0.6667, 0.1141], ["Ga", 0.8333, 0.1667, 0.1141], ["N", 0.1667, 0.6667, 0.1282], ["N", 0.3333, 1.0, 0.1282], ["N", 0.1667, 0.1667, 0.1282], ["N", 0.3333, 0.5, 0.1282], ["N", 0.5, 0.8333, 0.1282], ["N", 0.5, 0.3333, 0.1282], ["N", 0.6667, 0.6667, 0.1282], ["N", 0.8333, 1.0, 0.1282], ["N", 0.6667, 0.1667, 0.1282], ["N", 0.8333, 0.5, 0.1282], ["N", 0.0, 0.8333, 0.1282], ["N", 1.0, 0.3333, 0.1282], ["Ga", 0.1667, 0.6667, 0.1712], ["Ga", 0.3333, 1.0, 0.1712], ["Ga", 0.1667, 0.1667, 0.1712], ["Ga", 0.3333, 0.5, 0.1712], ["Ga", 0.5, 0.8333, 0.1712], ["Ga", 0.5, 0.3333, 0.1712], ["Ga", 0.6667, 0.6667, 0.1712], ["Ga", 0.8333, 1.0, 0.1712], ["Ga", 0.6667, 0.1667, 0.1712], ["Ga", 0.8333, 0.5, 0.1712], ["Ga", 0.0, 0.8333, 0.1712], ["Ga", 1.0, 0.3333, 0.1712], ["N", 0.0, 0.5, 0.1853], ["N", 0.1667, 0.8333, 0.1853], ["N", 0.0, 0.0, 0.1853], ["N", 0.1667, 0.3333, 0.1853], ["N", 0.3333, 0.6667, 0.1853], ["N", 0.3333, 0.1667, 0.1853], ["N", 0.5, 0.5, 0.1853], ["N", 0.6667, 0.8333, 0.1853], ["N", 0.5, 0.0, 0.1853], ["N", 0.6667, 0.3333, 0.1853], ["N", 0.8333, 0.6667, 0.1853], ["N", 0.8333, 0.1667, 0.1853], ["Ga", 0.0, 0.5, 0.2283], ["Ga", 0.1667, 0.8333, 0.2283], ["Ga", 0.0, 0.0, 0.2283], ["Ga", 0.1667, 0.3333, 0.2283], ["Ga", 0.3333, 0.6667, 0.2283], ["Ga", 0.3333, 0.1667, 0.2283], ["Ga", 0.5, 0.5, 0.2283], ["Ga", 0.6667, 0.8333, 0.2283], ["Ga", 0.5, 0.0, 0.2283], ["Ga", 0.6667, 0.3333, 0.2283], ["Ga", 0.8333, 0.6667, 0.2283], ["Ga", 0.8333, 0.1667, 0.2283], ["N", 0.1667, 0.6667, 0.2424], ["N", 0.3333, 1.0, 0.2424], ["N", 0.1667, 0.1667, 0.2424], ["N", 0.3333, 0.5, 0.2424], ["N", 0.5, 0.8333, 0.2424], ["N", 0.5, 0.3333, 0.2424], ["N", 0.6667, 0.6667, 0.2424], ["N", 0.8333, 1.0, 0.2424], ["N", 0.6667, 0.1667, 0.2424], ["N", 0.8333, 0.5, 0.2424], ["N", 0.0, 0.8333, 0.2424], ["N", 1.0, 0.3333, 0.2424], ["H", 0.3333, 1.0, 0.2648], ["H", 0.1667, 0.1667, 0.2648], ["H", 0.3333, 0.5, 0.2648], ["H", 0.5, 0.8333, 0.2648], ["H", 0.6667, 0.6667, 0.2648], ["H", 0.6667, 0.1667, 0.2648], ["H", 0.8333, 0.5, 0.2648], ["H", 0.0, 0.8333, 0.2648], ["H", 1.0, 0.3333, 0.2648], ["O", 0.7035, 0.2976, 0.8661], ["O", 0.8624, 0.6686, 0.9601], ["O", 0.7047, 0.2069, 0.7094], ["Si", 0.7517, 0.2649, 0.7452], ["Hf", 0.5083, 0.2228, 0.878], ["Si", 0.979, 0.7902, 0.9398], ["O", 0.0441, 0.8324, 0.7032], ["O", 0.7692, 0.4121, 0.7579], ["Si", 0.5866, 0.6781, 0.6819], ["O", 0.9478, 0.4755, 0.6538], ["O", 0.1974, 0.7508, 0.7405], ["O", 0.3731, 0.4889, 0.8694], ["Hf", 0.3708, 0.7253, 0.7398], ["Hf", 0.2734, 0.8404, 0.8943], ["N", 0.3083, 0.7842, 0.8471], ["O", 0.0262, 0.8723, 0.8581], ["O", 0.2102, 0.813, 0.6576], ["Si", 0.4923, 0.0237, 0.7793], ["O", 0.3703, 0.0269, 0.8752], ["N", 0.0978, 0.922, 0.9645], ["O", 0.3497, 0.1729, 0.9614], ["O", 0.3154, 0.9561, 0.9313], ["O", 0.217, 0.5123, 0.7415], ["N", 0.6736, 0.8384, 0.6636], ["Hf", 0.1319, 0.3703, 0.8729], ["O", 0.907, 0.8646, 0.8075], ["O", 0.1382, 0.2016, 0.8658], ["Hf", 0.029, 0.0178, 0.8833], ["Hf", 0.2563, 0.1751, 0.7882], ["Hf", 0.7483, 0.5512, 0.732], ["O", 0.5109, 0.5462, 0.6592], ["O", 0.0063, 0.0228, 0.6558], ["O", 0.4569, 0.6452, 0.7062], ["Si", 0.4958, 0.325, 0.9486], ["O", 0.1504, 0.3246, 0.9621], ["O", 0.5481, 0.9993, 0.9596], ["Si", 0.2364, 0.0354, 0.9416], ["Si", 0.4767, 0.8911, 0.8378], ["Hf", 0.9132, 0.3423, 0.6899], ["N", 0.8925, 0.5273, 0.71], ["O", 0.4843, 0.3093, 0.9137], ["O", 0.467, 0.3202, 0.8472], ["Si", 0.8046, 0.3062, 0.8927], ["O", 0.5721, 0.3954, 0.7146], ["Hf", 0.1889, 0.179, 0.679], ["O", 0.6612, 0.7294, 0.7784], ["O", 0.404, 0.3076, 0.7596], ["O", 0.0848, 0.5396, 0.7868], ["O", 0.6862, 0.9555, 0.9183], ["O", 0.1525, 0.4658, 0.8323], ["N", 0.9222, 0.3054, 0.7398], ["O", 0.4809, 0.886, 0.7638], ["O", 0.79, 0.6194, 0.8883], ["Si", 0.4143, 0.2963, 0.7249], ["O", 0.5408, 0.5695, 0.8232], ["O", 0.1845, 0.0378, 0.8191], ["O", 0.0624, 0.2899, 0.6948], ["Si", 0.7315, 0.7107, 0.9045], ["O", 0.0554, 0.0561, 0.7109], ["O", 0.8101, 0.0088, 0.7075], ["O", 0.4177, 0.858, 0.7025], ["O", 0.3982, 0.7672, 0.9039], ["Si", 0.6959, 0.932, 0.8834], ["Si", 0.6852, 0.075, 0.9392], ["O", 0.3386, 0.675, 0.6566], ["Hf", 0.2059, 0.4452, 0.79], ["Si", 0.4227, 0.4344, 0.841], ["Si", 0.8306, 0.8291, 0.7761], ["Hf", 0.8879, 0.8895, 0.6887], ["O", 0.5456, 0.8113, 0.8199], ["O", 0.8557, 0.016, 0.8733], ["O", 0.3237, 0.607, 0.9577], ["O", 0.1175, 0.0227, 0.7616], ["O", 0.3603, 0.0402, 0.7682], ["Si", 0.0494, 0.8838, 0.8229], ["Si", 0.1652, 0.4656, 0.9477], ["O", 0.223, 0.3557, 0.6531], ["O", 0.8692, 0.4545, 0.9096], ["O", 0.0746, 0.7664, 0.808], ["O", 0.8884, 0.7131, 0.656], ["Hf", 0.1274, 0.6446, 0.8301], ["O", 0.8822, 0.8434, 0.919], ["O", 0.642, 0.146, 0.7666], ["O", 0.931, 0.2882, 0.8809], ["O", 0.7156, 0.6892, 0.7024], ["O", 0.0462, 0.4975, 0.9597], ["O", 0.0057, 0.5968, 0.8638], ["O", 0.8062, 0.1758, 0.6586], ["O", 0.3032, 0.3562, 0.8142], ["Hf", 0.9766, 0.1392, 0.7402], ["O", 0.1641, 0.0776, 0.9165], ["O", 0.317, 0.3481, 0.7069], ["O", 0.4622, 0.4385, 0.9622], ["O", 0.1218, 0.5528, 0.6958], ["O", 0.6014, 0.6326, 0.9261], ["Hf", 0.0394, 0.5329, 0.7442], ["O", 0.6585, 0.7677, 0.8804], ["Si", 0.5387, 0.6849, 0.8022], ["Hf", 0.0153, 0.6663, 0.6791], ["Hf", 0.1983, 0.9484, 0.7354], ["O", 0.6866, 0.1849, 0.9145], ["O", 0.8525, 0.9749, 0.7626], ["Hf", 0.2602, 0.4846, 0.6888], ["O", 0.326, 0.1308, 0.7128], ["O", 0.6292, 0.3232, 0.9618], ["O", 0.1225, 0.2517, 0.7727], ["O", 0.8259, 0.1514, 0.9587], ["O", 0.4957, 0.0148, 0.8145], ["O", 0.3065, 0.143, 0.6537], ["O", 0.5928, 0.9649, 0.8639], ["Hf", 0.6566, 0.02, 0.6844], ["Hf", 0.4132, 0.6057, 0.9115], ["N", 0.0575, 0.743, 0.9133], ["Si", 0.3646, 0.8321, 0.6681], ["Si", 0.9304, 0.6049, 0.894], ["O", 0.8671, 0.7335, 0.7543], ["N", 0.5001, 0.9762, 0.654], ["O", 0.3959, 0.6179, 0.7813], ["N", 0.1996, 0.466, 0.9118]]}, "structure_after_r2scan": {"lattice_angstrom": [[9.567, 5.524, 0.0], [-9.567, 5.524, 0.0], [0.0, 0.0, 45.507]], "sites_fractional": [["Ga", 0.9951, 0.4992, 0.6151], ["Ga", 0.175, 0.84, 0.6161], ["Ga", 0.0018, 0.007, 0.6156], ["Ga", 0.1734, 0.3398, 0.6148], ["Ga", 0.3353, 0.6696, 0.6154], ["Ga", 0.3316, 0.1671, 0.6159], ["Ga", 0.5033, 0.5122, 0.6194], ["Ga", 0.6648, 0.8376, 0.621], ["Ga", 0.5023, 0.0035, 0.6144], ["Ga", 0.6683, 0.3396, 0.6097], ["Ga", 0.8382, 0.678, 0.6165], ["Ga", 0.833, 0.1707, 0.6181], ["N", 0.1647, 0.667, 0.6025], ["N", 0.3356, 0.0042, 0.601], ["N", 0.1673, 0.1716, 0.601], ["N", 0.3389, 0.5068, 0.6018], ["N", 0.5023, 0.834, 0.6015], ["N", 0.5002, 0.3412, 0.6041], ["N", 0.6702, 0.6742, 0.6036], ["N", 0.8303, 0.0033, 0.6037], ["N", 0.6701, 0.1734, 0.6016], ["N", 0.8328, 0.5083, 0.6011], ["N", 0.0087, 0.8421, 0.6024], ["N", 0.0007, 0.3344, 0.603], ["Ga", 0.167, 0.6671, 0.5595], ["Ga", 0.3331, 0.0001, 0.5589], ["Ga", 0.1661, 0.1668, 0.559], ["Ga", 0.3347, 0.5014, 0.5593], ["Ga", 0.5012, 0.8326, 0.5595], ["Ga", 0.4981, 0.3349, 0.5596], ["Ga", 0.6668, 0.6684, 0.5606], ["Ga", 0.8316, 0.9994, 0.5605], ["Ga", 0.6673, 0.166, 0.5586], ["Ga", 0.8345, 0.5028, 0.5584], ["Ga", 0.0017, 0.8349, 0.5596], ["Ga", 0.9998, 0.3325, 0.5597], ["N", 0.0, 0.5, 0.5454], ["N", 0.1667, 0.8333, 0.5454], ["N", 0.0, 0.0, 0.5454], ["N", 0.1667, 0.3333, 0.5454], ["N", 0.3333, 0.6667, 0.5454], ["N", 0.3333, 0.1667, 0.5454], ["N", 0.5, 0.5, 0.5454], ["N", 0.6667, 0.8333, 0.5454], ["N", 0.5, 0.0, 0.5454], ["N", 0.6667, 0.3333, 0.5454], ["N", 0.8333, 0.6667, 0.5454], ["N", 0.8333, 0.1667, 0.5454], ["Ga", 0.0, 0.5, 0.5024], ["Ga", 0.1667, 0.8333, 0.5024], ["Ga", 0.0, 0.0, 0.5024], ["Ga", 0.1667, 0.3333, 0.5024], ["Ga", 0.3333, 0.6667, 0.5024], ["Ga", 0.3333, 0.1667, 0.5024], ["Ga", 0.5, 0.5, 0.5024], ["Ga", 0.6667, 0.8333, 0.5024], ["Ga", 0.5, 0.0, 0.5024], ["Ga", 0.6667, 0.3333, 0.5024], ["Ga", 0.8333, 0.6667, 0.5024], ["Ga", 0.8333, 0.1667, 0.5024], ["N", 0.1667, 0.6667, 0.4883], ["N", 0.3333, 1.0, 0.4883], ["N", 0.1667, 0.1667, 0.4883], ["N", 0.3333, 0.5, 0.4883], ["N", 0.5, 0.8333, 0.4883], ["N", 0.5, 0.3333, 0.4883], ["N", 0.6667, 0.6667, 0.4883], ["N", 0.8333, 1.0, 0.4883], ["N", 0.6667, 0.1667, 0.4883], ["N", 0.8333, 0.5, 0.4883], ["N", 0.0, 0.8333, 0.4883], ["N", 1.0, 0.3333, 0.4883], ["Ga", 0.1667, 0.6667, 0.4453], ["Ga", 0.3333, 1.0, 0.4453], ["Ga", 0.1667, 0.1667, 0.4453], ["Ga", 0.3333, 0.5, 0.4453], ["Ga", 0.5, 0.8333, 0.4453], ["Ga", 0.5, 0.3333, 0.4453], ["Ga", 0.6667, 0.6667, 0.4453], ["Ga", 0.8333, 1.0, 0.4453], ["Ga", 0.6667, 0.1667, 0.4453], ["Ga", 0.8333, 0.5, 0.4453], ["Ga", 0.0, 0.8333, 0.4453], ["Ga", 1.0, 0.3333, 0.4453], ["N", 0.0, 0.5, 0.4313], ["N", 0.1667, 0.8333, 0.4313], ["N", 0.0, 0.0, 0.4313], ["N", 0.1667, 0.3333, 0.4313], ["N", 0.3333, 0.6667, 0.4313], ["N", 0.3333, 0.1667, 0.4313], ["N", 0.5, 0.5, 0.4313], ["N", 0.6667, 0.8333, 0.4313], ["N", 0.5, 0.0, 0.4313], ["N", 0.6667, 0.3333, 0.4313], ["N", 0.8333, 0.6667, 0.4313], ["N", 0.8333, 0.1667, 0.4313], ["Ga", 0.0, 0.5, 0.3883], ["Ga", 0.1667, 0.8333, 0.3883], ["Ga", 0.0, 0.0, 0.3883], ["Ga", 0.1667, 0.3333, 0.3883], ["Ga", 0.3333, 0.6667, 0.3883], ["Ga", 0.3333, 0.1667, 0.3883], ["Ga", 0.5, 0.5, 0.3883], ["Ga", 0.6667, 0.8333, 0.3883], ["Ga", 0.5, 0.0, 0.3883], ["Ga", 0.6667, 0.3333, 0.3883], ["Ga", 0.8333, 0.6667, 0.3883], ["Ga", 0.8333, 0.1667, 0.3883], ["N", 0.1667, 0.6667, 0.3742], ["N", 0.3333, 1.0, 0.3742], ["N", 0.1667, 0.1667, 0.3742], ["N", 0.3333, 0.5, 0.3742], ["N", 0.5, 0.8333, 0.3742], ["N", 0.5, 0.3333, 0.3742], ["N", 0.6667, 0.6667, 0.3742], ["N", 0.8333, 1.0, 0.3742], ["N", 0.6667, 0.1667, 0.3742], ["N", 0.8333, 0.5, 0.3742], ["N", 0.0, 0.8333, 0.3742], ["N", 1.0, 0.3333, 0.3742], ["H", 0.3333, 1.0, 0.3518], ["H", 0.1667, 0.1667, 0.3518], ["H", 0.3333, 0.5, 0.3518], ["H", 0.5, 0.8333, 0.3518], ["H", 0.6667, 0.6667, 0.3518], ["H", 0.6667, 0.1667, 0.3518], ["H", 0.8333, 0.5, 0.3518], ["H", 0.0, 0.8333, 0.3518], ["H", 1.0, 0.3333, 0.3518], ["Ga", 0.0005, 0.4949, 0.9985], ["Ga", 0.157, 0.8368, 0.9992], ["Ga", 0.0098, 0.9881, 0.9993], ["Ga", 0.1631, 0.3268, 0.0014], ["Ga", 0.3301, 0.6585, 0.997], ["Ga", 0.336, 0.1664, 0.0033], ["Ga", 0.4914, 0.4904, 0.0004], ["Ga", 0.6687, 0.8306, 0.0055], ["Ga", 0.5044, 0.0017, 0.9986], ["Ga", 0.6641, 0.3289, 0.0003], ["Ga", 0.8312, 0.6594, 0.001], ["Ga", 0.8345, 0.1624, 0.9992], ["N", 0.1682, 0.671, 0.0116], ["N", 0.3332, 0.9953, 0.0132], ["N", 0.1655, 0.1602, 0.0145], ["N", 0.33, 0.4971, 0.015], ["N", 0.4982, 0.8282, 0.0123], ["N", 0.4999, 0.3306, 0.0165], ["N", 0.6616, 0.6593, 0.0135], ["N", 0.8411, 0.9944, 0.0131], ["N", 0.6688, 0.1646, 0.0146], ["N", 0.8337, 0.4941, 0.0135], ["N", 0.9924, 0.8221, 0.0175], ["N", 0.9958, 0.3276, 0.015], ["Ga", 0.1667, 0.6676, 0.0555], ["Ga", 0.3332, 0.9985, 0.0566], ["Ga", 0.1661, 0.1661, 0.0572], ["Ga", 0.3329, 0.5, 0.057], ["Ga", 0.4976, 0.8323, 0.0566], ["Ga", 0.5005, 0.3333, 0.058], ["Ga", 0.6661, 0.6642, 0.0573], ["Ga", 0.8364, 0.0012, 0.0569], ["Ga", 0.6673, 0.1671, 0.0567], ["Ga", 0.834, 0.4988, 0.0564], ["Ga", 0.9993, 0.8322, 0.0584], ["Ga", 0.999, 0.3329, 0.0569], ["N", 0.0, 0.5, 0.0711], ["N", 0.1667, 0.8333, 0.0711], ["N", 0.0, 0.0, 0.0711], ["N", 0.1667, 0.3333, 0.0711], ["N", 0.3333, 0.6667, 0.0711], ["N", 0.3333, 0.1667, 0.0711], ["N", 0.5, 0.5, 0.0711], ["N", 0.6667, 0.8333, 0.0711], ["N", 0.5, 0.0, 0.0711], ["N", 0.6667, 0.3333, 0.0711], ["N", 0.8333, 0.6667, 0.0711], ["N", 0.8333, 0.1667, 0.0711], ["Ga", 0.0, 0.5, 0.1141], ["Ga", 0.1667, 0.8333, 0.1141], ["Ga", 0.0, 0.0, 0.1141], ["Ga", 0.1667, 0.3333, 0.1141], ["Ga", 0.3333, 0.6667, 0.1141], ["Ga", 0.3333, 0.1667, 0.1141], ["Ga", 0.5, 0.5, 0.1141], ["Ga", 0.6667, 0.8333, 0.1141], ["Ga", 0.5, 0.0, 0.1141], ["Ga", 0.6667, 0.3333, 0.1141], ["Ga", 0.8333, 0.6667, 0.1141], ["Ga", 0.8333, 0.1667, 0.1141], ["N", 0.1667, 0.6667, 0.1282], ["N", 0.3333, 1.0, 0.1282], ["N", 0.1667, 0.1667, 0.1282], ["N", 0.3333, 0.5, 0.1282], ["N", 0.5, 0.8333, 0.1282], ["N", 0.5, 0.3333, 0.1282], ["N", 0.6667, 0.6667, 0.1282], ["N", 0.8333, 1.0, 0.1282], ["N", 0.6667, 0.1667, 0.1282], ["N", 0.8333, 0.5, 0.1282], ["N", 0.0, 0.8333, 0.1282], ["N", 1.0, 0.3333, 0.1282], ["Ga", 0.1667, 0.6667, 0.1712], ["Ga", 0.3333, 1.0, 0.1712], ["Ga", 0.1667, 0.1667, 0.1712], ["Ga", 0.3333, 0.5, 0.1712], ["Ga", 0.5, 0.8333, 0.1712], ["Ga", 0.5, 0.3333, 0.1712], ["Ga", 0.6667, 0.6667, 0.1712], ["Ga", 0.8333, 1.0, 0.1712], ["Ga", 0.6667, 0.1667, 0.1712], ["Ga", 0.8333, 0.5, 0.1712], ["Ga", 0.0, 0.8333, 0.1712], ["Ga", 1.0, 0.3333, 0.1712], ["N", 0.0, 0.5, 0.1853], ["N", 0.1667, 0.8333, 0.1853], ["N", 0.0, 0.0, 0.1853], ["N", 0.1667, 0.3333, 0.1853], ["N", 0.3333, 0.6667, 0.1853], ["N", 0.3333, 0.1667, 0.1853], ["N", 0.5, 0.5, 0.1853], ["N", 0.6667, 0.8333, 0.1853], ["N", 0.5, 0.0, 0.1853], ["N", 0.6667, 0.3333, 0.1853], ["N", 0.8333, 0.6667, 0.1853], ["N", 0.8333, 0.1667, 0.1853], ["Ga", 0.0, 0.5, 0.2283], ["Ga", 0.1667, 0.8333, 0.2283], ["Ga", 0.0, 0.0, 0.2283], ["Ga", 0.1667, 0.3333, 0.2283], ["Ga", 0.3333, 0.6667, 0.2283], ["Ga", 0.3333, 0.1667, 0.2283], ["Ga", 0.5, 0.5, 0.2283], ["Ga", 0.6667, 0.8333, 0.2283], ["Ga", 0.5, 0.0, 0.2283], ["Ga", 0.6667, 0.3333, 0.2283], ["Ga", 0.8333, 0.6667, 0.2283], ["Ga", 0.8333, 0.1667, 0.2283], ["N", 0.1667, 0.6667, 0.2424], ["N", 0.3333, 1.0, 0.2424], ["N", 0.1667, 0.1667, 0.2424], ["N", 0.3333, 0.5, 0.2424], ["N", 0.5, 0.8333, 0.2424], ["N", 0.5, 0.3333, 0.2424], ["N", 0.6667, 0.6667, 0.2424], ["N", 0.8333, 1.0, 0.2424], ["N", 0.6667, 0.1667, 0.2424], ["N", 0.8333, 0.5, 0.2424], ["N", 0.0, 0.8333, 0.2424], ["N", 1.0, 0.3333, 0.2424], ["H", 0.3333, 1.0, 0.2648], ["H", 0.1667, 0.1667, 0.2648], ["H", 0.3333, 0.5, 0.2648], ["H", 0.5, 0.8333, 0.2648], ["H", 0.6667, 0.6667, 0.2648], ["H", 0.6667, 0.1667, 0.2648], ["H", 0.8333, 0.5, 0.2648], ["H", 0.0, 0.8333, 0.2648], ["H", 1.0, 0.3333, 0.2648], ["O", 0.6744, 0.2814, 0.868], ["O", 0.8454, 0.6785, 0.9616], ["O", 0.6996, 0.2147, 0.7093], ["Si", 0.7451, 0.2762, 0.7451], ["Hf", 0.48, 0.2225, 0.8757], ["Si", 0.9626, 0.797, 0.941], ["O", 0.0333, 0.8353, 0.7026], ["O", 0.7716, 0.4274, 0.7581], ["Si", 0.5801, 0.6821, 0.6817], ["O", 0.9386, 0.4778, 0.6535], ["O", 0.191, 0.7621, 0.7394], ["O", 0.3626, 0.5033, 0.8679], ["Hf", 0.3641, 0.7379, 0.74], ["Hf", 0.2439, 0.8373, 0.8913], ["N", 0.3047, 0.795, 0.8438], ["O", 0.0037, 0.8872, 0.8594], ["O", 0.2074, 0.8196, 0.658], ["Si", 0.4797, 0.0372, 0.7792], ["O", 0.3394, 0.0281, 0.8732], ["N", 0.0907, 0.9265, 0.9652], ["O", 0.3456, 0.1721, 0.9614], ["O", 0.3004, 0.9566, 0.9287], ["O", 0.2117, 0.5234, 0.7406], ["N", 0.6696, 0.8421, 0.6634], ["Hf", 0.1228, 0.3815, 0.871], ["O", 0.8878, 0.8747, 0.8079], ["O", 0.1259, 0.2102, 0.8662], ["Hf", 0.0144, 0.0327, 0.8857], ["Hf", 0.2443, 0.1847, 0.7888], ["Hf", 0.7434, 0.5621, 0.7323], ["O", 0.5076, 0.5493, 0.6593], ["O", 0.0025, 0.0287, 0.6558], ["O", 0.452, 0.6508, 0.7061], ["Si", 0.4908, 0.3245, 0.9483], ["O", 0.1449, 0.3238, 0.9624], ["O", 0.5373, 0.0183, 0.9599], ["Si", 0.227, 0.0374, 0.9411], ["Si", 0.4738, 0.9055, 0.8363], ["Hf", 0.9079, 0.3473, 0.6899], ["N", 0.8848, 0.5358, 0.7096], ["O", 0.4743, 0.3042, 0.9135], ["O", 0.458, 0.3365, 0.8458], ["Si", 0.7936, 0.3102, 0.892], ["O", 0.5672, 0.4019, 0.7162], ["Hf", 0.1837, 0.1844, 0.6797], ["O", 0.6505, 0.7381, 0.7764], ["O", 0.3963, 0.3163, 0.7605], ["O", 0.0815, 0.56, 0.7854], ["O", 0.6446, 0.9358, 0.9194], ["O", 0.1413, 0.478, 0.8306], ["N", 0.9145, 0.3123, 0.7404], ["O", 0.4696, 0.9, 0.7638], ["O", 0.7861, 0.6326, 0.8863], ["Si", 0.4083, 0.3037, 0.726], ["O", 0.5345, 0.5869, 0.8225], ["O", 0.1646, 0.05, 0.82], ["O", 0.0552, 0.2922, 0.6966], ["Si", 0.7217, 0.7188, 0.9025], ["O", 0.0503, 0.0584, 0.7113], ["O", 0.8041, 0.0137, 0.7072], ["O", 0.4169, 0.8659, 0.7023], ["O", 0.3664, 0.7634, 0.9019], ["Si", 0.6806, 0.9405, 0.8846], ["Si", 0.6755, 0.0689, 0.9402], ["O", 0.3348, 0.6805, 0.657], ["Hf", 0.1964, 0.4576, 0.7891], ["Si", 0.4148, 0.4515, 0.8396], ["Si", 0.8203, 0.8415, 0.7755], ["Hf", 0.8815, 0.8938, 0.6884], ["O", 0.5509, 0.8338, 0.8183], ["O", 0.8444, 0.0444, 0.8805], ["O", 0.3139, 0.6058, 0.9573], ["O", 0.1037, 0.0338, 0.7622], ["O", 0.3416, 0.0462, 0.7695], ["Si", 0.0293, 0.8959, 0.8242], ["Si", 0.156, 0.4621, 0.9474], ["O", 0.2134, 0.3606, 0.6542], ["O", 0.8537, 0.4619, 0.9074], ["O", 0.0551, 0.7775, 0.8102], ["O", 0.8794, 0.7152, 0.6557], ["Hf", 0.1217, 0.6593, 0.8285], ["O", 0.8651, 0.8482, 0.9202], ["O", 0.6241, 0.1635, 0.7656], ["O", 0.9249, 0.3136, 0.8762], ["O", 0.7091, 0.6952, 0.7024], ["O", 0.0348, 0.4907, 0.9597], ["O", 0.0328, 0.6365, 0.8674], ["O", 0.8025, 0.1799, 0.6586], ["O", 0.2937, 0.3716, 0.8137], ["Hf", 0.9725, 0.1486, 0.7403], ["O", 0.1516, 0.087, 0.9183], ["O", 0.3113, 0.3546, 0.7076], ["O", 0.4614, 0.4406, 0.9622], ["O", 0.1107, 0.5546, 0.6952], ["O", 0.5857, 0.632, 0.9223], ["Hf", 0.0306, 0.5415, 0.7434], ["O", 0.6609, 0.7852, 0.878], ["Si", 0.5326, 0.7014, 0.801], ["Hf", 0.0081, 0.6711, 0.6787], ["Hf", 0.1819, 0.9571, 0.7358], ["O", 0.7112, 0.1936, 0.9171], ["O", 0.8418, 0.9879, 0.7627], ["Hf", 0.2531, 0.4904, 0.6903], ["O", 0.3193, 0.1383, 0.714], ["O", 0.626, 0.3265, 0.9616], ["O", 0.1142, 0.2628, 0.7727], ["O", 0.8109, 0.1139, 0.9608], ["O", 0.4939, 0.0345, 0.8144], ["O", 0.3034, 0.1504, 0.6545], ["O", 0.5799, 0.973, 0.8643], ["Hf", 0.6527, 0.0277, 0.685], ["Hf", 0.3969, 0.6119, 0.9102], ["N", 0.0407, 0.7486, 0.9158], ["Si", 0.3623, 0.8388, 0.668], ["Si", 0.9239, 0.6175, 0.8944], ["O", 0.8629, 0.7486, 0.7541], ["N", 0.4977, 0.9824, 0.654], ["O", 0.3866, 0.6336, 0.7814], ["N", 0.1881, 0.463, 0.9115]]}, "definitions": "The barrier for holes is the channel's valence edge less the insulator's, and that for electrons is the insulator's conduction edge less the channel's. By our own rule, the glass's valence edge passes over one filled level for every 20 anions, which in oxides usually puts it 0.2 to 0.7 eV under the highest, and with nitrogen can put it further. Its conduction edge passes over up to as many empty levels that are spread over fewer than ten atoms.", "run_times": ["r²SCAN and HSE06 on the channel's crystal (4 atoms): 11 s on 16 vCPUs (Intel Xeon).", "melt, quench and vibrations of the glass with PET-MAD, 6 runs (110 atoms): 925 to 1,493 s each on 4 vCPUs (Intel Xeon).", "r²SCAN relaxation of the glass in the DFT code, 6 runs (110 atoms): 160 to 501 s each on 16 vCPUs (AMD EPYC).", "levels of the glass in the DFT code, once with HSE06 and twice with dielectric-dependent PBE0, 6 runs (110 atoms): 530 to 707 s each on 16 vCPUs (AMD EPYC, Intel Xeon).", "melt and quench of the insulator on the channel with PET-MAD, 10 runs (287 atoms): 1,069 to 3,709 s each on 16 vCPUs (AMD EPYC, Intel Xeon).", "r²SCAN relaxation of the stack in the DFT code, 10 runs (377 atoms): 346 to 1,302 s each on 16 vCPUs (AMD EPYC, Intel Xeon)."]}